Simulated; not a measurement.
{"formula": "SiC", "space_group": "P6_3mc", "property": "spontaneous polarisation and its reversal", "method": {"name": "r²SCAN, with a search for a non-polar structure from which the Berry phase could be followed, at 0 K", "program": "Our DFT code, with our own scripts for that search"}, "notes": ["The reference was relaxed with its symmetry held, and is given with its own axes, origin and order of sites.", "The remaining notes are on the crystal's structure and ground state.", "A crystal with this formula and space group has been made, but this one began from another, predicted structure, and needn't have the same arrangement of atoms.", "The gap in r²SCAN is typically 20 to 30% too narrow, by our tests."], "caution": "Some of these results are doubtful; see the notes after them.", "structure": {"cell": {"a": 3.078, "c": 10.076}, "sites": [["Si", "2a", 0, 0, 0], ["Si", "2b", "1/3", "2/3", 0.25], ["C", "2a", 0, 0, 0.1874], ["C", "2b", "1/3", "2/3", 0.4381]], "relaxed_in": "r²SCAN", "starting_structure": "a calculated one from the Alexandria database"}, "values": {"spontaneous_polarisation_μC_per_cm2": null, "switching_barrier_upper_bound_meV_per_atom": null, "polar_well_depth_upper_bound_meV_per_atom": null, "ideal_switching_field_upper_bound_MV_per_cm": null, "reference_energy_above_the_crystal_meV_per_atom": 824, "reference_structure": {"space_group": "Fm-3m", "cell": {"a": 4.028}, "sites": [["Si", "4a", 0, 0, 0], ["C", "4b", 0.5, 0.5, 0.5]]}}, "ground_state": {"method": "r²SCAN", "program": "our DFT code", "energy_above_hull_meV_per_atom": 0, "magnetic_order": "none"}, "notes_on_the_results": {"notes": ["No polarisation or barrier is given. The reference is a non-polar structure halfway to the reversed crystal, but it has no gap, or one under 0.15 eV, in r²SCAN (whose gaps are usually too narrow). Routes that move the atoms far, as a large turn of a group does, or that shear the cell much, as sliding layers do, aren't tried.", "Another reference, in space group C2/c, lies 1184 meV per atom above the crystal. It gives no polarisation, since it has no gap, or one under 0.15 eV, in r²SCAN (whose gaps are usually too narrow).", "The reference lies so high that it says little of how firmly the crystal is polar, and no depth is given for the polar well.", "The remaining notes are on the crystal's structure and ground state.", "Another structure of this formula is level with the crystal within the error of its estimate. The estimate rests on a stored DFT result in VASP's r²SCAN, shifted by a fit to the scale of our DFT code's r²SCAN. Only the shift depends on a structure that a learned potential relaxed."], "on_the_method": {"known_error": "In our tests on eight crystals a second program repeated the reference's energy within about 4 meV per atom, but those references all had sound paths to their crystals, and lay less than 200 meV per atom above them."}}, "run_times": {"this_property": ["The learned potential PET-OMat, screening of polarisation-switching paths (8 atoms, 2 paths): 17 s on 4 vCPUs (Intel Xeon).", "Our DFT code, r²SCAN relaxation, 3 runs (8 atoms): from 12 s (588 k-points, 6 steps) to 32 s (128 k-points, 19 steps) on 4 vCPUs (AMD EPYC), summing to 71 s.", "Our DFT code, r²SCAN relaxation (8 atoms, 480 k-points, 9 steps): 30 s on 16 vCPUs (AMD EPYC).", "Our DFT code, r²SCAN single point (8 atoms, 1,152 k-points): 5 s on 16 vCPUs (AMD EPYC).", "Our DFT code, r²SCAN single point (8 atoms, 1,296 k-points): 4 s on 4 vCPUs (AMD EPYC).", "Together these used 15 vCPU-minutes."]}}